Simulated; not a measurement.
{"formula": "Li2Pd3B", "space_group": "P4_332", "property": "relaxed structure and ground state", "method": {"name": "LDA", "program": "dft", "in_general": "The crystal is relaxed with density functional theory in a plane-wave PAW code, using LDA, the local density approximation, with spin. DFT starts from a learned potential's guess (PET-MAD or PET-OMat) where that lies near the starting structure, and from the starting structure too where the guess goes far. A few collinear magnetic orders are tried wherever a moment survives, and the relaxation keeps the starting symmetry unless such an order lowers it. All this is at 0 K, for perfectly ordered crystals, without zero-point energy, spin–orbit coupling, a Hubbard U or long-range dispersion forces.", "caveats": ["Its PAW files were made for PBE, and in tests two programs' LDA formation energies typically differed by 0.01 eV per atom, and by 0.02 in oxides."]}, "structure": {"cell": {"a": 6.661}, "sites": [["Li", "8c", 0.4449, 0.4449, 0.4449], ["Pd", "12d", 0.125, 0.6945, 0.5555], ["B", "4a", 0.125, 0.125, 0.125]], "relaxed_in": "LDA", "starting_structure": "a measured one from the Crystallography Open Database", "before_relaxation": {"space_group": "P4_332", "cell": {"a": 6.753}, "sites": [["Li", "8c", 0.4428, 0.4428, 0.4428], ["Pd", "12d", 0.125, 0.6958, 0.5542], ["B", "4a", 0.125, 0.125, 0.125]]}}, "values": {"volume_Å3_per_atom": 12.31, "density_g_per_cm3": 7.73, "formation_energy_eV_per_atom": -0.475, "band_gap_eV": 0.0, "magnetic_order": "none"}, "measured": ["Measured at an unlisted temperature: a = 6.753 Å (Eibenstein and Jung, Journal of Solid State Chemistry, 1997; COD 1511224). The relaxed volume is 4.0% smaller. In the measured cell, the relaxed fractional coordinates put every atom within 0.03 Å of its measured place."], "notes_on_the_results": {"notes": ["Relaxed Li₂Pd₃B: space group P4_332, 24 atoms in the primitive cell, 12.31 Å³ per atom, 7.73 g/cm³", "Neighbours: Li has 3 Li at 2.53 Å and 9 Pd (3 at 2.68, 3 at 2.79 and 3 at 2.80 Å). Pd has 2 B at 2.11 Å (151° apart), 6 Li (2 at 2.68, 2 at 2.79 and 2 at 2.80 Å) and 6 Pd (4 at 2.74 and 2 at 2.95 Å). B has 6 Pd at 2.11 Å.", "Formation energy: −0.475 eV per atom, from bcc Li (space group Im-3m), fcc Pd (space group Fm-3m) and α-rhombohedral B (space group R-3m).", "Magnetism: no moments. No lower state came from starting with parallel spins.", "Band gap (LDA): none, so it is a metal. The density of states at the Fermi level, averaged over about 0.1 eV, is 0.39 per eV per atom."]}, "run_times": {"this_calculation": ["LDA single point, 5 runs (24 atoms): from 10 s (108 k-points, light settings) to 31 s (500 k-points) on 4 vCPUs (AMD EPYC), summing to 83 s.", "LDA relaxation (24 atoms, 128 k-points, 5 steps): 24 s on 4 vCPUs (AMD EPYC).", "LDA single point with band energies (24 atoms, 256 k-points, bands at 48 k-points): 10 s on 16 vCPUs (AMD EPYC).", "Together these used 9.8 vCPU-minutes."]}}